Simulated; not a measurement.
{"formula": "InAlP2", "space_group": "I-42d", "property": "phonon spectrum", "method": {"name": "harmonic phonons by finite displacements in r²SCAN", "program": "The DFT code for the forces and phonopy 4.13 for the interpolation, with our own scripts for the force constants and sums", "known_error": "In our tests of r²SCAN on insulators without moments, the highest optical frequency at Γ, without any longitudinal shift, was typically 1.3% from the measured one (91 crystals) and the entropy at 298 K 1.2% (62), with nine in ten within about 6 and 4%, but one soft polar mode was 30% too low."}, "notes": ["The force constants are from frozen waves at 4 distinct wavevectors, on a superlattice that is at least 11 Å across.", "The LO–TO splitting is from Born charges and ε∞ found by perturbation theory with r²SCAN.", "The optical frequencies at Γ are without the shift of the longitudinal modes.", "The sums over the modes are given whether or not the crystal survives to each temperature, and leave out anharmonicity and thermal expansion.", "An instability between the calculated wavevectors could be missed, as could a weak one to a uniform strain.", "The Debye temperature is that of a Debye spectrum with the same mean frequency, and can lie far from the usual one, which rests on the sound waves.", "The dispersion's lines are in the reciprocal axes of the conventional cell, and run from Γ up to the wave that doubles the primitive cell. A point with * is interpolated, which is least sure for the lowest branches, and can make a real mode imaginary. At ζ = 0 the longitudinal modes have their shift for that direction.", "Wavevectors q are in the reciprocal axes of the conventional cell.", "The remaining notes are on the crystal's structure and ground state.", "The gap in r²SCAN is typically 20 to 30% too narrow, by our tests."], "values": {"has_imaginary_modes": false, "highest_frequency_cm-1": 471, "optical_frequencies_at_gamma_cm-1": [86, 86, 106, 125, 164, 164, 248, 248, 296, 308, 312, 312, 312, 324, 351, 389, 389, 414, 422, 422, 439], "highest_longitudinal_frequency_at_gamma_cm-1": 471, "frequencies_at_zone_boundary_cm-1": {"q = (1/2, 1/2, 0)": [65, 65, 71, 71, 92, 92, 146, 146, 210, 210, 264, 264, 309, 309, 317, 317, 346, 346, 405, 405, 410, 410, 436, 436], "q = (0, 0, 1)": [67, 67, 81, 81, 88, 88, 140, 140, 194, 194, 268, 268, 309, 309, 323, 323, 343, 343, 403, 403, 416, 416, 445, 445], "q = (1/2, 0, 1/2)": [69, 81, 84, 96, 100, 112, 149, 159, 182, 213, 250, 256, 299, 313, 321, 327, 333, 336, 397, 409, 421, 424, 432, 434]}, "dispersion_cm-1": {"(ζ, 0, 0)": {"ζ = 0": [0, 0, 0, 86, 86, 106, 125, 164, 167, 248, 251, 296, 308, 312, 312, 317, 324, 351, 389, 396, 414, 422, 439, 454], "ζ = 1/4*": [46, 54, 73, 87, 96, 103, 127, 162, 167, 241, 246, 282, 303, 318, 318, 321, 325, 339, 399, 401, 409, 423, 437, 450], "ζ = 1/2*": [67, 80, 84, 89, 107, 122, 136, 158, 180, 224, 241, 261, 299, 312, 320, 327, 332, 339, 400, 410, 414, 426, 431, 437], "ζ = 3/4*": [71, 77, 82, 88, 94, 102, 141, 148, 199, 202, 250, 265, 304, 308, 321, 325, 340, 343, 401, 414, 417, 422, 434, 435], "ζ = 1": [67, 67, 81, 81, 88, 88, 140, 140, 194, 194, 268, 268, 309, 309, 323, 323, 343, 343, 403, 403, 416, 416, 445, 445]}, "(ζ, ζ, 0)": {"ζ = 0": [0, 0, 0, 86, 86, 106, 125, 164, 167, 248, 251, 296, 308, 312, 312, 317, 324, 351, 389, 396, 414, 422, 439, 454], "ζ = 1/8*": [29, 38, 58, 85, 92, 103, 126, 163, 166, 243, 250, 288, 308, 312, 316, 317, 328, 344, 396, 396, 411, 423, 436, 453], "ζ = 1/4*": [53, 67, 81, 90, 98, 100, 129, 161, 165, 235, 252, 276, 306, 308, 323, 324, 330, 340, 398, 405, 406, 427, 433, 444], "ζ = 3/8*": [65, 68, 82, 83, 86, 97, 136, 157, 183, 227, 259, 268, 304, 308, 321, 322, 336, 347, 401, 401, 408, 426, 432, 435], "ζ = 1/2": [65, 65, 71, 71, 92, 92, 146, 146, 210, 210, 264, 264, 309, 309, 317, 317, 346, 346, 405, 405, 410, 410, 436, 436]}, "(0, 0, ζ)": {"ζ = 0": [0, 0, 0, 86, 86, 106, 128, 164, 164, 248, 248, 296, 308, 312, 312, 312, 341, 351, 389, 389, 414, 422, 422, 471], "ζ = 1/4*": [24, 24, 41, 86, 86, 103, 128, 160, 160, 252, 252, 284, 310, 312, 312, 314, 340, 354, 391, 391, 417, 421, 421, 469], "ζ = 1/2*": [47, 47, 73, 84, 84, 98, 136, 152, 152, 259, 259, 259, 310, 310, 313, 320, 337, 356, 395, 395, 420, 420, 423, 464], "ζ = 3/4*": [62, 62, 81, 81, 85, 91, 143, 143, 160, 228, 266, 266, 309, 309, 318, 326, 336, 352, 400, 400, 417, 417, 434, 456], "ζ = 1": [67, 67, 81, 81, 88, 88, 140, 140, 194, 194, 268, 268, 309, 309, 323, 323, 343, 343, 403, 403, 416, 416, 445, 445]}}, "density_of_states": {"bin_width_cm-1": 25, "percent_of_modes": [0, 1, 7, 13, 4, 5, 5, 2, 3, 4, 6, 1, 15, 9, 0, 3, 12, 9, 0]}, "mean_frequency_cm-1": 257, "mean_frequency_by_element_cm-1": {"In": 123, "Al": 308, "P": 298}, "debye_temperature_of_the_mean_frequency_K": 493, "widest_gap_cm-1": 33, "branch_groups": [{"branches": 18, "range_cm-1": [0, 356], "kinetic_energy_percent": {"P": 51, "In": 33, "Al": 16}}, {"branches": 6, "range_cm-1": [389, 471], "kinetic_energy_percent": {"Al": 52, "P": 48}}], "zero_point_energy_meV_per_atom": 47.8, "vibrational_free_energy_meV_per_atom": {"50 K": 47, "100 K": 45, "200 K": 31, "298 K": 9, "600 K": -100, "1000 K": -301}, "vibrational_entropy_J_per_K_mol_atoms": {"50 K": 2.5, "100 K": 7.7, "200 K": 17.9, "298 K": 25.9, "600 K": 41.9, "1000 K": 54.4}, "isochoric_heat_capacity_J_per_K_mol_atoms": {"50 K": 4.9, "100 K": 10.7, "200 K": 18.4, "298 K": 21.5, "600 K": 24.0, "1000 K": 24.6}, "isochoric_specific_heat_at_298_K_J_per_g_K": 0.422, "mean_on_site_force_constant_N_per_m": {"In": 146, "Al": 175, "P": 182}, "rms_displacement_along_one_axis_at_298_K_Å": {"In": 0.093, "Al": 0.087, "P": 0.085}, "rms_displacement_along_one_axis_at_0_K_Å": {"In": 0.04, "Al": 0.051, "P": 0.048}, "rms_displacement_by_axis_at_298_K_Å": {"In": {"c": 0.094, "perpendicular to c": 0.093}, "Al": {"c": 0.086, "perpendicular to c": 0.088}, "P": {"c": 0.085, "perpendicular to c": 0.085}}}, "structure": {"cell": {"a": 5.691, "c": 11.327}, "sites": [["In", "4a", 0, 0, 0], ["Al", "4b", 0, 0, 0.5], ["P", "8d", 0.2773, 0.25, 0.125]], "relaxed_in": "r²SCAN", "starting_structure": "a calculated one from the Alexandria database"}, "ground_state": {"method": "r²SCAN", "program": "dft", "energy_above_hull_meV_per_atom": 0, "magnetic_order": "none"}, "notes_on_the_results": {"notes": ["The zone's boundary is listed only where a wave doubles the cell. The softest mode there has 80% of its kinetic energy on In and 18% on P. In moves furthest."]}, "run_times": {"this_property": ["r²SCAN single point, 9 runs (8 atoms, 128 k-points): 12 to 17 s each on 4 vCPUs (AMD EPYC), summing to 2.3 min.", "r²SCAN single point, 23 runs (16 atoms, 64 k-points): 6 to 13 s each on 16 vCPUs, summing to 3.6 min.", "r²SCAN DFPT permittivity and Born charges with their ground state (8 atoms, 75 k-points, 7×7×7 k-mesh for the density and further k-points of its own for the field's response): 58 s on 4 vCPUs (AMD EPYC).", "phonopy, phonon spectrum and thermal properties from given force constants (8 atoms): 2 s on 4 vCPUs (AMD EPYC).", "phonopy, phonon density of states from given force constants (8 atoms): 2 s on 4 vCPUs (AMD EPYC).", "phonopy, phonon dispersion from given force constants (8 atoms): 1 s on 4 vCPUs (Intel Xeon).", "Together these used 71 vCPU-minutes."]}}